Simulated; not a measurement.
{"formula": "InP", "crystal": "InP", "space_group": "F-43m", "property": "how much a point defect lowers the lattice thermal conductivity", "of": {"defect": "Ti on In's site", "site": "4a (0, 0, 0)", "charge": 1, "unpaired_electrons": 0, "guest's_distance_from_that_site_in_r²SCAN_Å": 0.01, "masses_amu": {"Ti": 47.9, "In": 114.8}, "1e20_per_cm3_as_percent_of_the_atoms": 0.26}, "series": ["Defects on In's site in InP, at a charge of +1, as scatterers of heat", "Ti on In's site in InP, at each charge, as a scatterer of heat", "Ti on In's site in different crystals, at a charge of +1, as a scatterer of heat"], "method": {"programs": "VASP 6.6.1 for the forces, phono3py 4.13 for three-phonon scattering and the Boltzmann equation, FourPhonon 1.3 for four-phonon scattering, and our own scripts for the sum over the three lowest branches, isotope scattering (by Tamura's formula), relaxations, force constants and T-matrix", "steps": ["The defect's spin and starting structure were taken from a separate search of ours in VASP, among several structures. By that search's energies in r²SCAN+rVV10, set against HSE06's band edges, this is its stable charge for Fermi levels from 0 to 0.88 eV above the valence-band top, in a gap of 1.42 eV.", "It was relaxed in r²SCAN in supercells of 64 and 216 sites, and from r²SCAN's structure in HSE06 and in PBEsol in 64, each at that method's own lattice constants, in a uniform background charge. Since one k-point can distort a defect in the small supercell, r²SCAN relaxed it there with 4 symmetric ones, and the force that one alone then leaves was taken out of the other two methods' relaxations. Its distances and stretching constants are given for the large supercell in r²SCAN, and for the small one in the other two.", "In each of those, force constants were calculated for the guest and its first neighbours, and for any far-moved or spin-bearing atoms and their neighbours, by moves of ±0.02 Å, with symmetry used for equivalent atoms. In r²SCAN's small supercell that was done for the nearest 17 atoms, out to about the second neighbours, and every method takes the outer ones' part from there. HSE06 and PBEsol take the change from the small supercell to the large one from r²SCAN. Further out, to about 12 Å, the change in the force constants comes from the defect's strain and the pure crystal's third-order constants.", "Each phonon's rate of scattering is the T-matrix's, which holds to all orders for one defect in an endless crystal (after Mingo and others, 2010). It's averaged over the defect's orientations, multiplied by the concentration, and added to the phonon's other rates. A rate that is given for a frequency is a weighted mean over the phonons within about 12% of it, each scaled to it as the fourth power (or within about 20% and as the square, for the pure crystal's). So near a sharp resonance it can be far from the rate at that very frequency. Mass and bonds interfere, so their separate parts don't add up to the whole. A resonance here is a frequency at which one scattering channel's phase shift rises through an odd multiple of π/2, where that channel scatters as strongly as it can. It may be sharp or very broad, and is counted only if the shift goes on by at least 0.1π before it falls back. The shifts are found with the crystal's spectrum smoothed over about 0.2% of its highest frequency, so a resonance that needs a sharper feature of that spectrum, such as a flat band's edge, isn't counted. In 200 tests on coarser grids of frequencies and wavevectors, 96% gave the same result within 3%. In the others the lowest resonance moved by up to 60%, or was found on only one grid.", "The pure crystal was relaxed in each method, at 0 K and with no thermal expansion. HSE06's was relaxed in r²SCAN with the hybrid's change in the forces and stress added, as found in a supercell of 64 atoms.", "Its harmonic force constants come from moving each atom by ±0.02 Å, in r²SCAN in a supercell of 216 atoms. HSE06's and PBEsol's are those, plus the method's own difference from r²SCAN in 64 atoms. Each supercell has one k-point, away from Γ, and a cutoff of 420 eV. The host's In has its d shell in the PAW core. The dipoles' long-range part has VASP's Born charges in PBEsol, and the electronic permittivity in r²SCAN from our DFT code. It's multiplied by 1.01 in HSE06 and 0.87 in PBEsol, as fitted to their distant force constants.", "Its third- and fourth-order constants were fitted to the forces in small, randomly shaken supercells, in r²SCAN and in PBEsol. HSE06 has no fit of its own. It takes r²SCAN's, with the third order multiplied by 1.04, the ratio of the two methods' cubic forces in one shaken supercell.", "The conductivity is the lattice's alone, with three-phonon, four-phonon and natural isotope scattering, and is a mean over directions unless one is named. Relaxation times were summed over a mesh of 29,791 wavevectors, except in the three lowest branches, which our own script summed over 6,000 distinct ones that crowd towards Γ. There the three- and four-phonon rates are interpolated, with the three-phonon ones near Γ calculated on meshes two and four times as fine. For longer waves than were calculated, both are taken to fall as the square of the frequency. What the full solution of the Boltzmann equation adds to the relaxation times' result was taken from a mesh of 9,261 wavevectors, and the tunnelling between branches was added."], "known_error": "This method missed our pass mark against measurements at 300 K. For 11 impurities that give few free carriers, r²SCAN's added thermal resistivity is typically off by a factor of 1.6, either way, where the mark was 1.5. The worst three are off by 2.5 to 3, and the conductivity itself typically by 22%. Of 21 pairs of their samples that differ clearly, 15 are in the right order. A twelfth impurity gave no result. It's much worse for dopants that give free carriers. For five in Si, 3C-SiC and GaN, the measured added resistivity is typically four times r²SCAN's, and can be far more, probably because the carriers' own scattering is left out. So these values aren't those of a crystal with that many free carriers. The change in the force constants is cut off beyond the nearest atoms, in every method alike. Against r²SCAN's own forces for a frozen sound wave, on ten dopants, that put the bonds' part of the scattering off by about 10% in the middle of the acoustic band, and by a typical factor of 1.5 (2.7 at worst) at the lowest frequencies tested, either way. Against published calculations of 12 defects, r²SCAN's added resistivity is within 40% for nine. For three shallow dopants it's about two to four times smaller than theirs, which we haven't explained."}, "results": {"r²SCAN": {"mean_conductivity_at_300_K_without_free_carriers_W_per_m_K": {"pure": 63.4, "1e17 per cm³": 63.3, "1e18 per cm³": 62.1, "1e19 per cm³": 53.4, "1e20 per cm³": 28.5, "1e21 per cm³": 11.5}, "defects_per_cm3_that_lower_it_by": {"a tenth": 5.7e+18, "half": 7.5e+19}, "with_1e20_defects_per_cm3": {"fall_at_300_K_percent": 55, "added_thermal_resistivity_at_300_K_m_K_per_kW": 19, "conductivity_at_300_K_with_part_of_the_scattering_W_per_m_K": {"the change of mass alone": 39.7, "the change of the bonds alone": 34.3}, "other_conductivities_W_per_m_K": {"at 200 K": {"pure": 114, "with_defects": 39.5}, "at 400 K": {"pure": 41.8, "with_defects": 22.5}, "at 600 K": {"pure": 23.1, "with_defects": 15.5}, "with boundaries that limit free paths to 20 nm, at 300 K": {"pure": 5.05, "with_defects": 3.81}, "with boundaries that limit free paths to 100 nm, at 300 K": {"pure": 14.2, "with_defects": 8.45}, "with boundaries that limit free paths to 1000 nm, at 300 K": {"pure": 36.9, "with_defects": 17.1}}, "below_which_half_of_the_heat_is_carried_by_relaxation_times_at_300_K": {"frequency_THz": {"pure": 1.5}, "free_path_nm": {"pure": 620}}, "mean_scattering_rates_of_phonons_at_300_K_per_ns": {"0.5 THz": {"by_the_defects": 0.056, "by_their_mass_alone": 0.017, "by_their_bonds_alone": 0.039, "in_the_pure_crystal": 1.2}, "1 THz": {"by_the_defects": 1.4, "by_their_mass_alone": 0.32, "by_their_bonds_alone": 1.0, "in_the_pure_crystal": 5.0}, "1.5 THz": {"by_the_defects": 11, "by_their_mass_alone": 2.4, "by_their_bonds_alone": 9.1, "in_the_pure_crystal": 5.9}, "2 THz": {"by_the_defects": 35, "by_their_mass_alone": 14, "by_their_bonds_alone": 30, "in_the_pure_crystal": 20}}}, "lowest_resonance": {"frequency_THz": 3.0}, "the_guest's_neighbours": [{"to": "4 P", "distance_Å": 2.42, "stretching_constant_eV_per_Å2": 6.7}], "In's_neighbours_in_the_pure_crystal": [{"to": "4 P", "distance_Å": 2.58, "stretching_constant_eV_per_Å2": 5.6}], "principal_stiffnesses_against_moving_that_atom_alone_eV_per_Å2": {"Ti": [12.4, 12.4, 12.4], "In in the pure crystal": [9.1, 9.1, 9.1]}}, "HSE06": {"mean_conductivity_at_300_K_without_free_carriers_W_per_m_K": {"pure": 70.2, "1e17 per cm³": 70.0, "1e18 per cm³": 68.5, "1e19 per cm³": 58.0, "1e20 per cm³": 30.0, "1e21 per cm³": 11.8}, "defects_per_cm3_that_lower_it_by": {"a tenth": 5e+18, "half": 6.6e+19}, "with_1e20_defects_per_cm3": {"fall_at_300_K_percent": 57, "added_thermal_resistivity_at_300_K_m_K_per_kW": 19, "conductivity_at_300_K_with_part_of_the_scattering_W_per_m_K": {"the change of mass alone": 43.6, "the change of the bonds alone": 36.3}, "other_conductivities_W_per_m_K": {"at 200 K": {"pure": 124, "with_defects": 41.2}, "at 400 K": {"pure": 46.4, "with_defects": 23.8}, "at 600 K": {"pure": 26.5, "with_defects": 16.9}, "with boundaries that limit free paths to 20 nm, at 300 K": {"pure": 5.17, "with_defects": 3.88}, "with boundaries that limit free paths to 100 nm, at 300 K": {"pure": 14.8, "with_defects": 8.65}, "with boundaries that limit free paths to 1000 nm, at 300 K": {"pure": 39.8, "with_defects": 17.7}}, "below_which_half_of_the_heat_is_carried_by_relaxation_times_at_300_K": {"frequency_THz": {"pure": 1.6}, "free_path_nm": {"pure": 690}}, "mean_scattering_rates_of_phonons_at_300_K_per_ns": {"0.5 THz": {"by_the_defects": 0.055, "by_their_mass_alone": 0.015, "by_their_bonds_alone": 0.04, "in_the_pure_crystal": 1.1}, "1 THz": {"by_the_defects": 1.3, "by_their_mass_alone": 0.28, "by_their_bonds_alone": 0.97, "in_the_pure_crystal": 4.9}, "1.5 THz": {"by_the_defects": 9.5, "by_their_mass_alone": 1.9, "by_their_bonds_alone": 7.8, "in_the_pure_crystal": 4.6}, "2 THz": {"by_the_defects": 32, "by_their_mass_alone": 10, "by_their_bonds_alone": 26, "in_the_pure_crystal": 17}}}, "lowest_resonance": {"frequency_THz": 3.0}, "the_guest's_neighbours": [{"to": "4 P", "distance_Å": 2.42, "stretching_constant_eV_per_Å2": 6.6}], "In's_neighbours_in_the_pure_crystal": [{"to": "4 P", "distance_Å": 2.56, "stretching_constant_eV_per_Å2": 5.8}], "principal_stiffnesses_against_moving_that_atom_alone_eV_per_Å2": {"Ti": [12.4, 12.4, 12.4], "In in the pure crystal": [9.4, 9.4, 9.4]}}, "PBEsol": {"mean_conductivity_at_300_K_without_free_carriers_W_per_m_K": {"pure": 52.4, "1e17 per cm³": 52.3, "1e18 per cm³": 51.2, "1e19 per cm³": 42.9, "1e20 per cm³": 22.7, "1e21 per cm³": 9.5}, "defects_per_cm3_that_lower_it_by": {"a tenth": 4.7e+18, "half": 6.6e+19}, "with_1e20_defects_per_cm3": {"fall_at_300_K_percent": 57, "added_thermal_resistivity_at_300_K_m_K_per_kW": 25, "conductivity_at_300_K_with_part_of_the_scattering_W_per_m_K": {"the change of mass alone": 34.5, "the change of the bonds alone": 26.1}, "other_conductivities_W_per_m_K": {"at 200 K": {"pure": 97.6, "with_defects": 31.8}, "at 400 K": {"pure": 34.2, "with_defects": 17.9}, "at 600 K": {"pure": 18.5, "with_defects": 12.2}, "with boundaries that limit free paths to 20 nm, at 300 K": {"pure": 4.65, "with_defects": 3.42}, "with boundaries that limit free paths to 100 nm, at 300 K": {"pure": 12.4, "with_defects": 7.05}, "with boundaries that limit free paths to 1000 nm, at 300 K": {"pure": 30.6, "with_defects": 13.4}}, "below_which_half_of_the_heat_is_carried_by_relaxation_times_at_300_K": {"frequency_THz": {"pure": 1.4}, "free_path_nm": {"pure": 630}}, "mean_scattering_rates_of_phonons_at_300_K_per_ns": {"0.5 THz": {"by_the_defects": 0.1, "by_their_mass_alone": 0.02, "by_their_bonds_alone": 0.083, "in_the_pure_crystal": 1.5}, "1 THz": {"by_the_defects": 2.9, "by_their_mass_alone": 0.39, "by_their_bonds_alone": 2.5, "in_the_pure_crystal": 4.5}, "1.5 THz": {"by_the_defects": 27, "by_their_mass_alone": 3.4, "by_their_bonds_alone": 24, "in_the_pure_crystal": 9.6}, "2 THz": {"by_the_defects": 54, "by_their_mass_alone": 22, "by_their_bonds_alone": 51, "in_the_pure_crystal": 27}}}, "lowest_resonance": {"frequency_THz": 2.8}, "the_guest's_neighbours": [{"to": "4 P", "distance_Å": 2.4, "stretching_constant_eV_per_Å2": 6.7}], "In's_neighbours_in_the_pure_crystal": [{"to": "4 P", "distance_Å": 2.57, "stretching_constant_eV_per_Å2": 5.6}], "principal_stiffnesses_against_moving_that_atom_alone_eV_per_Å2": {"Ti": [12.1, 12.1, 12.1], "In in the pure crystal": [8.9, 8.9, 8.9]}}}, "agreement": "At 300 K, 1e20 of these defects per cm³ lower the mean conductivity by 55% in r²SCAN, 57% in HSE06 and 57% in PBEsol. So the methods roughly agree on the added resistivity, whose largest value is 1.31 times the smallest. Beside that of the In that it replaces, the guest's mean stiffness is 36% higher in r²SCAN, 33% higher in HSE06 and 36% higher in PBEsol. In r²SCAN the changes of mass and of the bonds scatter about equally; in HSE06 and PBEsol the change of the bonds alone scatters more than that of mass. The lowest resonance is at 3.0 THz in r²SCAN, 3.0 THz in HSE06 and 2.8 THz in PBEsol.", "structure": {"host": {"cell_in_Å": {"r²SCAN": {"a": 5.947}, "HSE06": {"a": 5.922}, "PBEsol": {"a": 5.932}}, "sites_in_r²SCAN": [["In", "4a", 0.0, 0.0, 0.0], ["P", "4c", 0.25, 0.25, 0.25]], "starting_structure": "a measured one from the Crystallography Open Database"}, "the_guest's_place_in_r²SCAN_as_fractions_of_the_cell": [0.001, 0.001, 0.999], "nearby_atoms_in_r²SCAN_in_Å_from_the_guest_with_x_along_a_and_y_in_the_plane_of_a_and_b": [["Ti", 0.0, 0.0, 0.0], ["P", -1.39, -1.39, 1.39], ["P", 1.39, 1.39, 1.4], ["P", -1.4, 1.39, -1.39], ["P", 1.39, -1.4, -1.39], ["In", 2.96, 2.96, -0.01], ["In", 0.01, 2.96, -2.96], ["In", 2.96, 0.01, -2.96], ["In", -2.97, -2.97, -0.01], ["In", -2.97, -0.03, -2.96], ["In", 2.96, -0.03, 2.97], ["In", 0.01, -2.97, 2.97], ["In", 2.96, -2.97, 0.03], ["In", -0.03, -2.97, -2.96], ["In", -2.97, 2.96, 0.03], ["In", -2.97, 0.01, 2.97], ["In", -0.03, 2.96, 2.97]]}, "notes": {"on all the methods": ["These values are for this defect alone, spread at random, with no clusters or precipitates. The higher concentrations may be far more than the crystal can dissolve.", "A charged defect comes with free carriers or with other defects that balance its charge, and their own scattering is left out, as is any heat that carriers conduct. For a shallow dopant, the free carriers can scatter more than the dopant does.", "The charge's pull on the ions is included only within the supercell. In 16 tests in r²SCAN, carrying it on to 11 Å by Coulomb's law typically raised the added resistivity by about 10% (from −4 to +21%), so it's probably a little low here, unless other charges screen that pull. The rates at the lowest frequencies typically rose by half, and at most nearly threefold, while some others fell. In 56 more tests it moved the lowest resonance by over 10% in about a tenth, and at most by a factor of two.", "Spin–orbit coupling is left out.", "In r²SCAN, the added resistivity at 1e20 per cm³ changes by 1.7% without the finest mesh of wavevectors, by relaxation times, and by 4.9% if the second neighbours' own force constants come from the strain alone.", "The pure crystal's own force constants and scattering rates were calculated once beforehand, in 161 core-hours, which the runs below leave out.", "VASP prints its BRMIX warning once in a charged cell's first, rough run, since that starts from neutral atoms' density. That one is harmless."]}, "run_times": ["r²SCAN relaxation in VASP, 2 runs (64 to 216 atoms): 518 to 802 s each on 32 vCPUs (AMD EPYC).", "r²SCAN relaxation in VASP (64 atoms): 55 s on 16 vCPUs (Intel Xeon).", "r²SCAN force constants in VASP (64 atoms): 833 s on 16 vCPUs (AMD EPYC).", "the change in the force constants, and the supercell's stability, 4 runs: 1 to 3 s each on 4 vCPUs (AMD EPYC, Intel Xeon).", "r²SCAN force constants in VASP, 2 runs (216 atoms): 2,740 to 3,947 s each on 32 vCPUs (AMD EPYC).", "the T-matrix, and the Boltzmann equation in phono3py, 3 runs: 268 to 501 s each on 16 vCPUs (AMD EPYC, Intel Xeon).", "the scattering's phase shifts, for any resonances, 3 runs: 71 to 81 s each on 16 vCPUs (AMD EPYC, Intel Xeon).", "HSE06 relaxation in VASP (64 atoms): 259 s on 16 vCPUs (Intel Xeon).", "HSE06 force constants in VASP (64 atoms): 1,758 s on 16 vCPUs (AMD EPYC).", "PBEsol relaxation in VASP (64 atoms): 119 s on 16 vCPUs (AMD EPYC).", "PBEsol force constants in VASP (64 atoms): 187 s on 16 vCPUs (AMD EPYC)."]}